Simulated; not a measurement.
{"formula": "K2PbZnCl6", "space_group": "R-3", "property": "relaxed structure and formation energy", "method": {"name": "r²SCAN+rVV10", "program": "dft"}, "notes": ["A learned potential took the relaxation's first steps, and DFT finished it. No distortion of lower symmetry was looked for, except any that an order of spins or orbitals brings, so the crystal may be unstable against one.", "The values with spin–orbit coupling rest on a further run, with no atom moved. All the others leave it out. In our tests on four compounds of Pb, formation energies lay 0.12 eV per atom below measured enthalpies on average without the coupling, and 0.03 below with it.", "The hull is built from a list of measured and predicted phases of these elements, in the same method. Most of those were relaxed by a learned potential and then loosely by DFT, which in a few left the potential's cell as it was.", "Without spin–orbit coupling, which lowers free atoms of Tl, Pb, Bi and Po, the cohesive energy is too high.", "The formation energy is relative to bcc K, fcc Pb, hcp Zn and Cl₂ molecules.", "Our list of phases has no other structure of this formula, so none was compared.", "Without spin–orbit coupling, the gap in r²SCAN+rVV10 of a halide of Tl or Pb is typically about 10% too narrow.", "With spin–orbit coupling a gap in r²SCAN+rVV10 is usually too narrow, so it needn't be nearer the real one than the gap without."], "values": {"formation_energy_eV_per_atom": -1.754, "energy_above_hull_meV_per_atom": 62, "cohesive_energy_eV_per_atom": 3.2, "band_gap_eV": 3.48, "gap_is_direct": false, "least_direct_gap_eV": 4.03, "density_g_per_cm3": 3.43, "volume_Å3_per_atom": 27.31, "magnetic_order": "none", "formation_energy_with_spin_orbit_eV_per_atom": -1.723, "band_gap_with_spin_orbit_eV": 3.16, "least_direct_gap_with_spin_orbit_eV": 3.71, "dimensions_of_bonding": 3, "is_polar": false, "nearest_neighbours_Å": {"Zn–Cl": 2.46, "Pb–Cl": 2.85, "K–Cl": 3.1}, "neighbours": {"K": "9 Cl (3 at 3.10, 3 at 3.33 and 3 at 3.94 Å) [3 more Cl at 4.35 Å]", "Pb": "6 Cl at 2.85 Å [PbCl₆ octahedron, angles 84 to 96°]", "Zn": "6 Cl at 2.46 Å [ZnCl₆ octahedron]", "Cl": "1 Zn at 2.46 Å, 1 Pb at 2.85 Å and 3 K (1 at 3.10, 1 at 3.33 and 1 at 3.94 Å)"}, "lowest_mixture_of_other_formulas": [{"formula": "K2ZnCl4", "space_group": "Pna2_1", "share_of_atoms": 0.7, "formation_energy_eV_per_atom": -1.967}, {"formula": "PbCl2", "space_group": "Pnma", "share_of_atoms": 0.3, "formation_energy_eV_per_atom": -1.464, "structure_is_from": "the Materials Project"}], "energy_above_that_mixture_meV_per_atom": 62}, "structure": {"cell": {"a": 7.412, "c": 17.22}, "sites": [["K", "6c", 0, 0, 0.2654], ["Pb", "3a", 0, 0, 0], ["Zn", "3b", 0, 0, 0.5], ["Cl", "18f", 0.0336, 0.4318, 0.2475]], "relaxed_in": "r²SCAN+rVV10", "before_relaxation": {"source": "a calculated one from the Alexandria database", "space_group": "R-3", "cell": {"a": 7.507, "c": 17.751}, "sites": [["K", "6c", 0, 0, 0.2677], ["Pb", "3a", 0, 0, 0], ["Zn", "3b", 0, 0, 0.5], ["Cl", "18f", 0.0321, 0.4333, 0.2471]]}}, "notes_on_the_results": {"notes": ["Through its 6 Cl, Pb shares corners with 6 Zn. Through its 6 Cl, Zn shares corners with 6 Pb. That count leaves out K.", "No moments survive from a start with parallel spins.", "The band gap is indirect, from the zone-boundary point k = (0, 0.5, 1) to the zone-boundary point k = (0.5, 0, 0.5). The least direct gap lies at the zone-boundary point k = (0.5, 0, 0.5). Here k is in the reciprocal axes of the conventional cell."], "on_the_method": {"known_error": "On compounds with a large volume per atom in our tests, it missed measured formation enthalpies by 0.06 eV per atom and volumes by 1.7% on average. Its competing phases and elements may have used any of our builds. Put on one zero, their energies agreed within 0.13 meV per atom in nine of ten, but about one magnetic run in fifty ended in another state."}}, "run_times": {"relaxation_and_ground_state": ["The learned potential PET-MAD, first guess at the structure, which DFT may not use (10 atoms): 9 s on 4 vCPUs (AMD EPYC).", "r²SCAN+rVV10 single point, 3 runs (10 atoms): from 11 s (3×3×3 k-mesh) to 20 s (50 k-points, spin-polarised) on 4 vCPUs (Intel Xeon), summing to 47 s.", "r²SCAN+rVV10 relaxation (10 atoms, 50 k-points, 5 steps): 3 s on 16 vCPUs (AMD EPYC).", "r²SCAN+rVV10 single point with band energies, 2 runs (10 atoms, 50 k-points): 10 s (bands at 14 k-points) and 29 s (bands at 42 k-points) on 4 vCPUs (Intel Xeon).", "r²SCAN+rVV10+SOC single point with band energies, 2 runs (10 atoms, 3×3×3 k-mesh): 4 s (bands at 9 k-points) and 4 s (with a search for the band edges over many further k-points) on 16 vCPUs (AMD EPYC).", "Together these used 9.3 vCPU-minutes."]}}